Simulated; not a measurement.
{"formula": "Ba2Zn4Ga3Si", "space_group": "P-4m2", "property": "electric field gradients and quadrupole couplings", "method": {"name": "r²SCAN", "program": "dft", "known_error": "In our tests on 74 crystals, 83 quadrupole couplings of various elements lay typically 10% from the measured ones, and within 25% four times in five, though small ones can be far off."}, "notes": ["The gradients are for atoms at rest. Vzz is the tensor's principal value of largest size. A coupling is the size of eQVzz/h, for the isotope's tabulated quadrupole moment Q (Stone, IAEA, INDC(NDS)-0833, 2021). A site's number counts its element's sites in the structure's order."], "caution": "Some of these results are doubtful; see the notes after them.", "values": {"sites": {"Ba": {"Vzz_1e21_V_per_m2": 3.16, "asymmetry": 0.78, "isotope": "137Ba", "quadrupole_coupling_size_MHz": 18.0, "highest_NQR_line_MHz": 9.88}, "Zn1": {"Vzz_1e21_V_per_m2": -2.43, "asymmetry": 0.0, "isotope": "67Zn", "quadrupole_coupling_size_MHz": 7.17, "highest_NQR_line_MHz": 2.15}, "Zn2": {"Vzz_1e21_V_per_m2": -1.85, "asymmetry": 0.0, "isotope": "67Zn", "quadrupole_coupling_size_MHz": 5.46, "highest_NQR_line_MHz": 1.64}, "Zn3": {"Vzz_1e21_V_per_m2": 0.39, "asymmetry": 0.49, "isotope": "67Zn", "quadrupole_coupling_size_MHz": 1.14, "highest_NQR_line_MHz": 0.328}, "Ga1": {"Vzz_1e21_V_per_m2": -8.6, "asymmetry": 0.0, "Vzz_axis": "along c", "isotope": "69Ga", "quadrupole_coupling_size_MHz": 35.6, "highest_NQR_line_MHz": 17.8}, "Ga2": {"Vzz_1e21_V_per_m2": 1.08, "asymmetry": 0.04, "Vzz_axis": "along c (towards a neighbouring Zn)", "isotope": "69Ga", "quadrupole_coupling_size_MHz": 4.48, "highest_NQR_line_MHz": 2.24}, "Si": {"Vzz_1e21_V_per_m2": -3.62, "asymmetry": 0.0}}}, "structure": {"cell": {"a": 4.454, "c": 10.895}, "sites": [["Ba", "2g", 0, 0.5, 0.2525], ["Zn", "1a", 0, 0, 0], ["Zn", "1b", 0.5, 0.5, 0], ["Zn", "2g", 0, 0.5, 0.6261], ["Ga", "1c", 0.5, 0.5, 0.5], ["Ga", "2g", 0, 0.5, 0.8721], ["Si", "1d", 0, 0, 0.5]], "relaxed_in": "r²SCAN", "starting_structure": "a calculated one from the Alexandria database"}, "ground_state": {"method": "r²SCAN", "program": "dft", "energy_above_hull_meV_per_atom": 72, "magnetic_order": "none"}, "notes_on_the_results": {"notes": ["By Löwdin's projections, Ga1's p orbital along the axis of Vzz holds 0.98 electrons, and the two across it 0.73 each on average; Ga2's p orbital along the axis of Vzz holds 0.95 electrons, and the two across it 0.95 each on average. These counts move charge from anions to cations, so they compare only between sites with like neighbours, and to about 0.03 electron. In our tests such counts followed large changes of a gradient, but not always those of about 10%.", "At Ba, Zn1, Zn2, Zn3 and Si, a coarser mesh of k-points may change the gradient by up to a quarter, or by 0.04 × 10²¹ V/m² where it is small."]}, "run_times": {"this_property": ["r²SCAN single point with electric field gradients (10 atoms, 1,960 k-points): 26 s on 16 vCPUs (AMD EPYC).", "r²SCAN single point with electric field gradients (10 atoms, 800 k-points): 45 s on 4 vCPUs (AMD EPYC).", "r²SCAN single point (10 atoms, 384 k-points): 31 s on 4 vCPUs (AMD EPYC).", "Together these used 12 vCPU-minutes."]}}